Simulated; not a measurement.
{"formula": "V3W4Mo4", "space_group": "C2/m", "property": "plasma frequency and Fermi velocity", "method": {"name": "r²SCAN", "program": "The DFT code and BoltzTraP2 26.3.1", "known_error": "In our tests on 28 metals, its plasma frequencies missed the measured ones by 13% in the median and were mostly too high, most of all in the magnets Fe and FeSn, at 1.7 and 2.6 times the measured."}, "notes": ["BoltzTraP2 interpolated the bands from 2713 irreducible k-points. The sums over the Fermi surface are at 300 K, without spin–orbit coupling. The plasma frequency is Drude's, unscreened. All electrons are taken to have one mean free path λ, which isn't calculated. Correlations that make electrons heavier are left out."], "values": {"plasma_frequency_eV": 6.08, "rms_fermi_velocity_1e5_m_per_s": 7.0, "resistivity_times_mean_free_path_1e-16_ohm_m2": 9.92, "lowest_plasma_frequency_eV": 5.64, "highest_plasma_frequency_eV": 6.86, "resistivity_times_mean_free_path_along_best_axis_1e-16_ohm_m2": 7.98, "resistivity_times_mean_free_path_along_worst_axis_1e-16_ohm_m2": 11.4}, "structure": {"cell": {"a": 27.917, "b": 4.385, "c": 2.713, "beta": 93.75}, "sites": [["V", "2a", 0, 0, 0], ["V", "4i", 0.3644, 0, 0.9008], ["W", "4i", 0.09, 0, 0.7249], ["W", "4i", 0.2737, 0, 0.1861], ["Mo", "4i", 0.1803, 0, 0.4534], ["Mo", "4i", 0.4549, 0, 0.6351]], "relaxed_in": "r²SCAN", "starting_structure": "a calculated one from the Alexandria database"}, "ground_state": {"method": "r²SCAN", "program": "dft", "energy_above_hull_meV_per_atom": 16, "magnetic_order": "none"}, "notes_on_the_results": {"notes": ["The plasma frequency is 6.86 eV at 12° from c, 5.67 at 12° from the normal to the bc plane and 5.64 along b, with a root mean square of 6.08. On their own k-mesh, these sums have 0.44 states per eV and atom at the Fermi level.", "The resistivity times λ is 7.98 × 10⁻¹⁶ Ω m² at 10° from c, 11.1 along b and 11.4 at 10° from the normal to the bc plane, with a harmonic mean of 9.92."]}, "run_times": {"this_property": ["r²SCAN single point with band energies, 9 runs (11 atoms, 264 k-points): from 13 s (bands at 137 k-points) to 32 s (bands at 963 k-points) on 16 vCPUs (AMD EPYC), summing to 3.2 min.", "BoltzTraP2, band interpolation and Boltzmann transport, 4 runs (11 atoms, 9 bands): from 9 s (137 irreducible k-points) to 58 s (2,713 irreducible k-points) on 4 vCPUs (AMD EPYC), summing to 92 s.", "Together these used 58 vCPU-minutes."]}}